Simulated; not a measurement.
{"formula": "Ag8Zn3Ga2", "space_group": "C2/m", "property": "optical response and colour of a metal", "method": {"name": "r²SCAN", "program": "dft", "known_error": "In our tests on 21 metals, its reflectance near 633 nm missed the measured one by 4 percentage points in the median, but by 19 to 28 in copper, TiN and AuAl₂, and in an earlier test by 38 in VN."}, "notes": ["The spectrum is that of independent particles, without local fields or spin–orbit coupling. The free electrons' damping isn't calculated, but taken as 0.1 eV. The transitions between bands are smeared by 0.1 eV, and their lifetimes, which would smooth peaks and dips, are left out.", "A reflectance is a flat surface's at normal incidence, and the colour is that of its mirror reflection in daylight. They and ε are means over polarisations. The film is free-standing and has that mean ε, and the sunlight is AM1.5G. The sphere is far smaller than the wavelength, and a value for a range is a mean over photon energy.", "r²SCAN puts the filled d bands of Ag too high, so any transitions from them begin too low, in a true metal by some tenths of an eV.", "The lowest plasmon is taken as the first energy at which ε₁ rises through zero with an ε₂ under 2, or under 5 if that zero is sharp."], "values": {"unscreened_plasma_energy_of_free_electrons_eV": 5.26, "least_unscreened_plasma_energy_over_polarisations_eV": 4.97, "polarisation_of_plasmon_and_onset": "in the direction in which the crystal conducts best", "lowest_plasmon_eV": null, "interband_onset_eV": null, "reflectance_percent": {"450 nm": 68, "550 nm": 72, "633 nm": 72, "650 nm": 72}, "permittivity_at_633_nm": {"ε1": -15, "ε2": 20}, "interband_ε2": {"0.5 eV": 109, "0.75 eV": 68, "1 eV": 52, "1.25 eV": 36, "1.5 eV": 26, "2 eV": 19, "3 eV": 8.0, "5 eV": 3.8}, "plasmonic_quality_−ε1/ε2_at_633_nm": 0.77, "colour_CIELAB": {"L*": 88, "a*": -1, "b*": 3, "C*": 3}, "sunlight_absorbed_by_an_opaque_piece_percent": 26, "daylight_through_a_10_nm_film_percent": 23, "width_of_hyperbolic_range_eV": 0.0, "absorption_of_a_small_sphere_in_water_um2_per_um3": {"400 to 700 nm": 15, "700 to 1350 nm": 3.2}, "mean_interband_ε2_from_800_to_2500_nm": 53}, "structure": {"cell": {"a": 11.348, "b": 7.489, "c": 5.382, "beta": 98.89}, "sites": [["Ag", "4i", 0.1954, 0, 0.2968], ["Ag", "4i", 0.4095, 0, 0.6315], ["Ag", "8j", 0.1199, 0.3127, 0.9215], ["Zn", "2a", 0, 0, 0], ["Zn", "4h", 0, 0.1734, 0.5], ["Ga", "4i", 0.1971, 0, 0.7785]], "relaxed_in": "r²SCAN", "starting_structure": "a calculated one from the Alexandria database"}, "ground_state": {"method": "r²SCAN", "program": "dft", "energy_above_hull_meV_per_atom": 81, "magnetic_order": "none"}, "notes_on_the_results": {"notes": ["The free electrons' plasma energy is 5.26 eV (5.7 at 22° from a, 5.1 at 13° from c and 5.0 along b). The plasmon is given for light polarised in the direction in which the crystal conducts best. That polarisation's ε₁ first rises through zero at 7.77 eV, but with an ε₂ of 2.1 that is too damped to count as a plasmon. With such a loss a zero counts only if its width is under a fifth of its energy, and this one's width is more than that energy. That polarisation has no plasmon up to 22 eV.", "For light polarised in the direction in which the crystal conducts best, the ε₂ of the transitions between bands is already over 1 at 0.3 eV, the lowest energy that is looked at, so no onset is given.", "At 633 nm, by axis, ε is −19 + 17i at 24° from a, −17 + 17i along b and −9.6 + 25i at 15° from c. Depending on the polarisation, the reflectance runs from 65 to 76%, a contrast of 11 points.", "The absorption of a small sphere of it in water has no strong, clear peak between 0.5 and 5 eV, but rises to 132 μm² per μm³ by 5 eV. The sphere's plasmon needs ε₁ near −3.5 and a small ε₂.", "From 7.74 eV to 8 eV, the highest that is looked at, ε₁ is negative for one polarisation and positive for another. But to count as hyperbolic it has to be larger in size than ε₂ in both, and no such range is 0.05 eV wide. Within that stretch it comes nearest at 7.99 eV, where ε is −0.27 + 2.0i at 3° from c and 0.09 + 2.1i nearly perpendicular to the bc plane."]}, "run_times": {"this_property": ["r²SCAN single point with independent-particle optics (13 atoms, 288 k-points, 177 bands, k·p interpolation between the k-points): 32 s on 16 vCPUs (AMD EPYC)."]}}